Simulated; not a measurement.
{"formula": "LaY2Ag3", "space_group": "P4/mmm", "property": "magnetic ground state among collinear orders", "method": {"name": "r²SCAN", "program": "dft", "known_error": "On metals with no moment on V to Ni or in an f shell in our tests, it told rightly whether a magnet has a net moment or is an antiferromagnet in 4 of 7, gave moments to 7 of 18 that have no magnetic order, and made weak magnets' moments several times too large. Its competing phases and elements may have used any of our builds. Put on one zero, their energies agreed within 0.13 meV per atom in nine of ten, but about one magnetic run in fifty ended in another state."}, "notes": ["The moments are spins alone, and a site's is that within a sphere whose radius is about 0.4 of its atom's shortest bond.", "The polarisation is averaged over about 0.1 eV."], "caution": "Some of these results are doubtful; see the notes after them.", "values": {"magnetic_order": "ferromagnetic", "kind_of_order_is_decided_in_this_method": false, "net_moment_μB_per_formula_unit": 0.16, "magnetisation_T": 0.013, "site_moments_μB": {"La": 0.09}, "spin_polarisation_at_fermi_level_percent": 5, "list_of_orders": [{"order": "parallel spins", "energy_meV_per_magnetic_atom": 0}, {"order": "no moments", "energy_meV_per_magnetic_atom": 4.1}]}, "structure": {"cell": {"a": 3.676, "c": 11.121}, "sites": [["La", "1a", 0, 0, 0], ["Y", "2g", 0, 0, 0.3399], ["Ag", "1d", 0.5, 0.5, 0.5], ["Ag", "2h", 0.5, 0.5, 0.1885]], "relaxed_in": "r²SCAN", "starting_structure": "a calculated one from the Alexandria database"}, "ground_state": {"method": "r²SCAN", "program": "dft", "energy_above_hull_meV_per_atom": 5}, "notes_on_the_results": {"notes": ["By their coarse meshes of k-points, the list's energies can be several meV off.", "The magnetic order is undecided, since the lowest states are too close to rank with confidence. The values are for one of them. DFT often gives a metal weak moments that the real one lacks, so this one's may not be real.", "No state is clearly lower than this one, of those found from six collinear starts. The list's distances and energies, per La, are from rougher runs with fewer k-points, on the structure relaxed from parallel spins. With the full k-points, and relaxed only where that promised a gain, the best other state lies 2.9 meV per La higher. One rougher run, whose opposed spins are slight within the atomic spheres, ended 0.2 meV per La above parallel spins, and isn't counted among the other states."]}}